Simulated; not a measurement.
{"formula": "Nb2Co7", "space_group": "Fmmm", "property": "electric field gradients and quadrupole couplings", "method": {"name": "r²SCAN", "program": "dft", "known_error": "In our tests on 74 crystals, none a known magnet or with a U, 83 quadrupole couplings lay typically 10% from the measured ones, but small ones can be far off, and in four salts with nearly degenerate d orbitals Fe's Mössbauer splittings were mostly 1.6 to 3 times too large."}, "notes": ["The gradients are for atoms at rest. Vzz is the tensor's principal value of largest size. A coupling is the size of eQVzz/h, for the isotope's tabulated quadrupole moment Q (Stone, IAEA, INDC(NDS)-0833, 2021). A site's number counts its element's sites in the structure's order.", "The gradients are those of the magnetic state, whose order, uneven filling of the orbitals or slight distortion can give a site a gradient or an asymmetry that the structure's symmetry forbids. Where it makes a site's atoms differ, the largest is given. An NQR line leaves out the hyperfine field of that order, which would split it.", "The remaining notes are on the crystal's structure and ground state.", "r²SCAN puts the magnetic metals Cr, Fe and Co too low in energy beside many of their compounds, so one that has been made can seem unstable, most of all where that element is among its competing phases.", "r²SCAN can give a metal moments that are too large, or that the real one lacks, and can choose the wrong order."], "caution": "Some of these results are doubtful; see the notes after them.", "structure": {"cell": {"a": 4.456, "b": 8.31, "c": 11.884}, "sites": [["Nb", "8i", 0, 0, 0.3665], ["Co", "4a", 0, 0, 0], ["Co", "8e", 0.25, 0.25, 0], ["Co", "16m", 0, 0.1625, 0.1763]], "relaxed_in": "r²SCAN", "starting_structure": "a calculated one from the Materials Cloud three-dimensional crystals database, as copied in the data set Massive Atomic Diversity"}, "values": {"sites": {"Nb": {"Vzz_1e21_V_per_m2": -2.81, "asymmetry": 0.08, "Vzz_axis": "along a", "isotope": "93Nb", "quadrupole_coupling_size_MHz": 21.8, "highest_NQR_line_MHz": 3.62}, "Co1": {"Vzz_1e21_V_per_m2": 1.04, "asymmetry": 0.96, "isotope": "59Co", "quadrupole_coupling_size_MHz": 10.5, "highest_NQR_line_MHz": 2.03}, "Co2": {"Vzz_1e21_V_per_m2": -2.77, "asymmetry": 0.96, "isotope": "59Co", "quadrupole_coupling_size_MHz": 28.1, "highest_NQR_line_MHz": 5.42}, "Co3": {"Vzz_1e21_V_per_m2": -0.81, "asymmetry": 0.94, "isotope": "59Co", "quadrupole_coupling_size_MHz": 8.19, "highest_NQR_line_MHz": 1.59}}}, "ground_state": {"method": "r²SCAN", "program": "dft", "energy_above_hull_meV_per_atom": 11, "magnetic_order": "ferromagnetic"}, "notes_on_the_results": {"notes": ["By Löwdin's projections, Nb's d orbitals hold 4.48 electrons, and dxy + dx²−y² − (dxz + dyz)/2 − dz² is −0.05, with z along the axis of Vzz. These counts move charge from anions to cations, so they compare only between sites with like neighbours, and to about 0.03 electron. A positive imbalance makes Vzz more positive, but uneven p orbitals, which aren't counted, often outweigh it.", "At Co1, Co2 and Co3, a coarser mesh of k-points may change the gradient by up to a quarter, or by 0.04 × 10²¹ V/m² where it is small.", "Where the asymmetry is near 1, Vzz's sign and axis say little.", "The remaining notes are on the crystal's structure and ground state.", "The crystal's relaxation began in space group C2/m with 9 atoms in the primitive cell, and ended within 0.03 Å of the higher symmetry of space group Fmmm."]}, "run_times": {"this_property": ["r²SCAN single point with electric field gradients, 2 runs (9 atoms, spin-polarised): 74 s (1,920 k-points) and 3.2 min (3,888 k-points) on 16 vCPUs.", "r²SCAN single point (9 atoms, 864 k-points, spin-polarised): 33 s on 16 vCPUs (AMD EPYC).", "Together these used 79 vCPU-minutes."]}}